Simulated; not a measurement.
{"formula": "Ba2Ga2SiO7", "space_group": "P2_1", "property": "piezoelectric response", "method": {"name": "r²SCAN, from the Berry phases and stresses of strained cells, the Born charges and the vibrations at Γ, at 0 K", "program": "dft", "known_error": "In our tests of r²SCAN on three crystals like wurtzite, d₃₃ was 2 to 20% from the measured one, and a soft crystal's coefficients, or those whose electrons' and atoms' parts largely cancel, can be much further off."}, "notes": ["The coefficients are the independent ones of one domain, in Voigt's notation, with x along a and y in the plane of a and b. e is for a held strain, and d for a free crystal. Both change sign in the inverted crystal.", "The remaining notes are on the crystal's structure and ground state.", "The gap in r²SCAN is typically 20 to 30% too narrow, by our tests."], "structure": {"cell": {"a": 5.602, "b": 8.142, "c": 8.146, "beta": 89.99}, "sites": [["Ba", "2a", 0.0022, 0, 0.0919], ["Ba", "2a", 0.0144, 0.6757, 0.4176], ["Ga", "2a", 0.4751, 0.4773, 0.6082], ["Ga", "2a", 0.4994, 0.3354, 0.2456], ["Si", "2a", 0.4616, 0.1953, 0.8902], ["O", "2a", 0.2064, 0.9796, 0.3869], ["O", "2a", 0.2531, 0.6953, 0.1038], ["O", "2a", 0.3129, 0.6654, 0.6808], ["O", "2a", 0.318, 0.4144, 0.4157], ["O", "2a", 0.3307, 0.2518, 0.0647], ["O", "2a", 0.3386, 0.0158, 0.8441], ["O", "2a", 0.3494, 0.3217, 0.7543]], "relaxed_in": "r²SCAN", "starting_structure": "a guess, made by putting other elements into another crystal's structure, and relaxing or resizing it with learned potentials"}, "values": {"largest_longitudinal_e_C_per_m2": 0.12, "largest_longitudinal_d_pC_per_N": 1.5, "largest_shear_d_pC_per_N": 3.8, "size_of_hydrostatic_d_pC_per_N": 0.2, "largest_longitudinal_g_mV_m_per_N": 19.7, "largest_thickness_coupling_k2_percent": 0.1, "largest_shear_thickness_coupling_k2_percent": 0.6, "largest_clamped_film_e31f_C_per_m2": 0.18, "largest_harvesting_figure_GPa": 0.41, "e_C_per_m2": {"e14": -0.01, "e16": 0.02, "e21": 0.01, "e22": 0.02, "e23": 0.01, "e25": 0.14, "e34": -0.02, "e36": 0.15}, "d_pC_per_N": {"d14": -0.2, "d16": 0.6, "d21": 0.0, "d22": 0.2, "d23": 0.0, "d25": 3.7, "d34": -0.3, "d36": 3.7}, "elastic_constants_GPa": {"C11": 141, "C12": 63.6, "C13": 62.3, "C22": 163, "C23": 73.5, "C33": 161, "C44": 52.1, "C55": 38.9, "C66": 39.7, "C15": 0.0, "C25": -2.7, "C35": 1.7, "C46": -0.8}}, "ground_state": {"method": "r²SCAN", "program": "dft", "energy_above_hull_meV_per_atom": 0, "magnetic_order": "none"}, "notes_on_the_results": {"notes": ["The longitudinal e is largest in size along (x, y, z) = (0.60, 0.60, 0.53), at +0.12 C/m². Of that, +0.06 comes from the electrons with the atoms held, and +0.06 from the atoms' shifts, to which the vibration at 921 cm⁻¹ (77% O and 23% Si, by kinetic energy) gives +0.05.", "A plate's most nearly longitudinal thickness vibration has a coupling k² of up to 0.1%, with the plate's normal along (x, y, z) = (0.66, 0.57, 0.49). Along it, the static permittivity with the cell held is 8.4, and the stiffness against stretching is 149 GPa. A shear thickness vibration's k² is up to 0.6%, with the normal along (x, y, z) = (0.05, 0.73, 0.68). Its motion is along (x, y, z) = (0.96, 0.16, −0.21), with an e of 0.14 C/m² in size and a stiffness at zero field of 39.1 GPa. The static permittivity along that normal is 9.0.", "In a film that its substrate holds in the plane, the transverse coefficient e₃₁,f, which is the charge on its faces for a stretch in the plane, is up to 0.18 C/m² in size, with the film's normal along (x, y, z) = (0.60, 0.43, 0.68). With that normal, e₃₁,f is −0.18 C/m² for a stretch along (x, y, z) = (0.75, −0.59, −0.30), against 0.00 for one across that. Of the −0.18, −0.06 comes from the electrons with the atoms held, and −0.12 from the atoms' shifts, to which the vibration at 239 cm⁻¹ (65% O and 25% Ga, by kinetic energy) gives −0.06. The harvesting figure e₃₁,f²/ε is up to 0.41 GPa, with the normal along (x, y, z) = (0.62, 0.43, 0.65), where the film's relative permittivity is 8.5.", "In size, the largest longitudinal d is 1.5 pC/N, along (x, y, z) = (0.60, 0.60, 0.53). The largest voltage coefficient g of a plate with electrodes on its faces, which is d over the free crystal's permittivity, both along its normal, is 19.7 mV m/N, along (x, y, z) = (0.63, 0.58, 0.52). The largest shear coefficient of any cut is 3.8 pC/N in size, with the field along (x, y, z) = (0.12, 0.00, 0.99), and the shear in the plane normal to the field. The hydrostatic coefficient, which is the polarisation that an equal pressure on all sides gives, is 0.2 pC/N in size. For a field along the polar axis, in whichever sense gives the larger result, the least of the three principal strain coefficients is −1.9 pC/N."]}, "run_times": {"this_property": ["r²SCAN DFPT Γ-point phonons, permittivity and Born charges with their ground state (24 atoms, 24 k-points, further k-points of its own for the field's response): 75 s on 16 vCPUs (AMD EPYC).", "r²SCAN single point with Berry-phase polarisation, 5 runs (24 atoms, 45 k-points): 39 to 41 s each on 4 vCPUs (AMD EPYC), summing to 3.3 min.", "r²SCAN single point with Berry-phase polarisation, 4 runs (24 atoms, 45 k-points): 10 to 14 s each on 16 vCPUs (AMD EPYC), summing to 50 s.", "Together these used 47 vCPU-minutes."]}}